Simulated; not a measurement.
{"material": "amorphous SiO₂/largely crystalline HfO₂ with an oxide layer of 75% Ce and 25% Sc", "family": "dipole layers between amorphous silica and largely crystalline hafnia", "design": {"dopant": "Ce", "codopant": "Sc", "share": 25}, "added_cations_1e14_per_cm2": {"Ce": 5.44, "Sc": 1.81}, "method": "Learned potentials made this structure. NEP89 quenched the two films, and PET-MAD relaxed them, and then, with every mass set to 25 u, melted the middle of the stack at 5000 K, held it at 3200 K for 4.5 ps, cooled it to 1400 K in 9 ps and then to 100 K, and relaxed it. r²SCAN at 500 eV (PAW, Γ point, dipole correction) then relaxed it for up to 12 steps, towards 0.12 eV/Å. Atoms tagged 0 stayed where the potentials put them, and those tagged 2 moved as one body. The undoped stacks' and crystalline oxides' values were calculated beforehand in the DFT code, with the same PAW files. A threshold shift is the vacuum step of a blank, which is the same stack with a layer of HfO₂, less this stack's.", "check_against_measurements": "This method missed its check: for six elements, differences between mean shifts were 0.32 V off, where 0.25 was allowed and predicting no change gives 0.44. That supports a large change's direction, and not its size. The other quantities are unchecked. No measured shift was compared for Ce. Measured with Sc alone, in other stacks: −0.05 V for a whole film of its oxide, with fixed charge taken out (Adachi et al., ECS Transactions 11(4), 157, 2007).", "limits": "There is no silicon channel, gate metal or fixed charge, and the layer was put at the interface by hand. The potentials have no explicit long-range electrostatics. PET-MAD's energies favour large dipoles more than r²SCAN's do, so it probably exaggerates differences between layers. The slab's free faces can set its gap. The melt's height is fixed by an assumed volume for each oxide, which the added thickness mostly repeats.", "note": "This is one small glass. Its step scatters from glass to glass by 0.6 to 1.2 V, depending on the layer, so only the mean of many is a prediction. A state's shares are as the DFT code divides it among the atoms, and another division would give other shares.", "zero_of_the_shifts": "The blank only adds HfO₂ to HfO₂, which should shift nothing, yet its vacuum step lies 0.26 ± 0.05 V from that of the stack with no layer, for an unknown cause. So the zero of these shifts is unsure by about that much, and those from the blank were mostly more negative than the measured ones.", "threshold_shift_of_all_cells_V": {"mean": -0.376, "standard_error": 0.057, "cells": 125, "mean_from_the_stack_with_no_layer": -0.111}, "r2SCAN": {"vacuum_step_hafnia_less_silica_eV": -1.191, "slab_gap_eV": 1.034, "highest_filled_state_shares": {"O": 0.66, "Si": 0.0, "Hf": 0.0, "Sc": 0.0, "Ce": 0.33}, "lowest_empty_state_shares": {"O": 0.03, "Si": 0.0, "Hf": 0.0, "Sc": 0.0, "Ce": 0.96}, "threshold_shift_V": -0.039, "largest_force_left_eV_per_angstrom": 0.075, "dopants": {"Ce": {"effective_coordination_number": 4.1, "oxygen_bond_angstrom": 2.147, "share_of_its_oxygens_on_Si": 0.33, "share_of_its_oxygens_on_Hf": 0.62}, "Sc": {"effective_coordination_number": 4.84, "oxygen_bond_angstrom": 2.071, "share_of_its_oxygens_on_Si": 0.2, "share_of_its_oxygens_on_Hf": 0.7}}, "Si_O_Si_bridges": 40, "oxygens_on_one_Si": 16, "O_O_bonds": 0}, "structure_from_the_learned_potentials": {"cell_angstrom": [10.5, 10.5, 29.0], "elements": "O Si O O Si Si O O O O O Si O Si O Si O O Si O O O O Si Si O Si O Si O Si O O O Si Si O O Si O O O Si O Si O Si Si Si O O O Si Si O O O Si O O O O O O O Si O O O O O O O O O Hf Hf O O O O O O O O Hf O O O O O O O Hf O O O O O O Hf Hf O O O O Hf O Hf Hf O O O Hf Hf O O O O Hf O O O Hf O Hf O O O Hf Hf Hf O Hf O Hf O Hf Hf Hf Hf O O Hf Sc O O O Ce O O Ce O O Sc O Ce O Ce O Ce O O O O O Ce", "tags": "10000011001001100010110110111100101010111001000100110000111000100000101021221112222212211222121221111221111112211112122111212222222222111122111111111111111111111111111", "positions_angstrom": [[8.388, 9.45, 9.43], [5.124, 1.172, 6.024], [5.323, 3.706, 8.361], [8.865, 1.651, 5.726], [7.66, 2.62, 6.245], [10.136, 1.412, 6.696], [9.833, 6.018, 12.367], [3.907, 0.588, 9.969], [8.237, 4.099, 5.993], [4.528, 6.225, 8.367], [1.228, 0.118, 12.865], [8.641, 9.618, 7.853], [7.549, 8.554, 5.002], [5.902, 4.761, 14.362], [0.573, 3.977, 9.835], [0.167, 6.698, 8.388], [8.772, 8.165, 7.151], [3.753, 8.69, 8.828], [2.94, 10.032, 9.223], [9.89, 0.076, 7.575], [8.782, 2.986, 10.222], [5.041, 3.883, 13.253], [0.75, 8.021, 7.591], [6.889, 8.51, 19.256], [1.874, 9.384, 11.995], [2.434, 0.303, 7.887], [7.223, 8.785, 10.369], [7.883, 8.226, 11.699], [1.938, 4.332, 10.611], [3.263, 4.274, 9.703], [5.025, 7.752, 8.412], [9.002, 6.321, 5.183], [6.022, 1.954, 10.151], [10.246, 2.674, 7.725], [4.522, 10.021, 13.365], [6.013, 2.256, 8.558], [2.264, 7.51, 17.024], [3.163, 4.462, 6.964], [10.136, 2.747, 9.357], [2.067, 3.197, 11.773], [6.194, 9.957, 10.833], [3.552, 1.296, 5.643], [1.809, 5.321, 6.662], [4.994, 5.317, 15.564], [9.44, 5.14, 6.211], [1.423, 5.681, 8.215], [2.34, 0.419, 6.277], [0.423, 6.727, 11.444], [8.935, 7.883, 5.543], [7.305, 10.165, 7.129], [1.874, 9.636, 10.377], [5.959, 9.471, 13.802], [4.047, 4.688, 8.356], [1.264, 8.144, 6.042], [5.156, 1.198, 7.661], [0.493, 4.634, 5.941], [6.266, 7.853, 9.446], [5.228, 0.692, 10.847], [0.2, 1.44, 10.158], [9.471, 5.82, 7.689], [0.996, 1.225, 5.872], [10.416, 8.448, 5.138], [6.125, 7.313, 18.488], [2.024, 6.709, 5.796], [6.22, 2.295, 5.533], [6.49, 9.203, 6.081], [7.465, 2.416, 7.849], [5.609, 8.139, 6.936], [10.374, 7.051, 9.927], [2.268, 9.375, 5.755], [1.756, 5.796, 11.268], [5.518, 10.246, 5.346], [4.433, 5.003, 23.948], [8.491, 4.983, 19.419], [6.918, 10.252, 22.181], [8.393, 3.252, 23.568], [9.645, 6.56, 19.826], [3.208, 8.25, 19.77], [8.897, 7.352, 14.641], [1.668, 3.249, 22.182], [4.436, 8.501, 23.945], [6.915, 3.253, 22.185], [9.64, 3.261, 21.98], [4.436, 1.502, 23.945], [5.491, 3.054, 18.156], [5.803, 5.003, 22.475], [4.393, 10.254, 21.988], [0.106, 10.274, 18.382], [3.434, 9.133, 12.512], [1.668, 6.749, 22.184], [1.993, 1.497, 23.995], [9.688, 1.504, 23.934], [0.231, 1.48, 20.352], [0.554, 5.0, 22.467], [5.572, 1.547, 20.296], [7.247, 8.504, 23.996], [1.992, 4.997, 23.997], [5.686, 8.751, 20.375], [6.809, 5.794, 13.459], [7.527, 9.921, 18.69], [3.761, 4.398, 16.851], [0.558, 8.498, 22.465], [4.389, 6.754, 21.99], [2.637, 10.288, 18.301], [2.972, 1.501, 20.169], [9.901, 4.874, 15.546], [0.483, 3.258, 16.076], [10.411, 7.138, 18.08], [4.607, 6.69, 19.723], [0.558, 1.498, 22.464], [7.248, 1.501, 23.995], [1.093, 2.391, 14.207], [2.998, 2.776, 18.07], [0.399, 0.338, 14.874], [3.987, 10.207, 19.913], [1.993, 8.5, 23.996], [9.072, 10.477, 13.865], [6.917, 6.752, 22.186], [1.67, 10.25, 22.179], [8.77, 5.461, 13.977], [6.443, 1.178, 16.4], [0.648, 9.06, 15.512], [9.686, 5.005, 23.941], [9.566, 3.4, 19.822], [9.688, 8.501, 23.936], [8.394, 6.75, 23.569], [4.388, 3.258, 21.99], [9.641, 6.753, 21.98], [7.246, 5.002, 23.998], [3.138, 3.248, 23.574], [8.394, 10.251, 23.566], [5.805, 1.502, 22.474], [9.644, 10.253, 21.98], [3.14, 10.248, 23.571], [0.294, 8.533, 20.343], [6.64, 1.388, 18.45], [7.372, 1.883, 12.542], [4.297, 3.195, 19.785], [3.14, 6.748, 23.574], [5.806, 8.503, 22.473], [9.357, 10.2, 19.847], [0.167, 3.066, 18.118], [9.527, 1.774, 15.714], [1.438, 1.436, 18.678], [7.911, 8.735, 13.568], [6.676, 5.179, 10.483], [3.67, 5.281, 18.667], [3.667, 0.25, 14.543], [3.914, 0.901, 16.63], [9.208, 3.567, 13.033], [5.406, 4.939, 20.428], [7.619, 1.694, 14.691], [8.373, 1.714, 19.434], [0.38, 4.979, 20.375], [1.488, 8.562, 18.6], [4.724, 0.916, 12.385], [0.668, 6.954, 16.008], [1.517, 1.308, 16.474], [3.209, 2.577, 13.483], [8.274, 8.126, 20.017], [7.057, 3.779, 11.546], [3.951, 2.763, 15.536], [7.183, 3.872, 14.912], [5.1, 0.008, 18.285], [0.956, 8.067, 12.212], [1.98, 4.686, 16.058], [10.055, 1.961, 12.109]]}, "structure_after_r2SCAN": {"cell_angstrom": [10.5, 10.5, 29.0], "elements": "O Si O O Si Si O O O O O Si O Si O Si O O Si O O O O Si Si O Si O Si O Si O O O Si Si O O Si O O O Si O Si O Si Si Si O O O Si Si O O O Si O O O O O O O Si O O O O O O O O O Hf Hf O O O O O O O O Hf O O O O O O O Hf O O O O O O Hf Hf O O O O Hf O Hf Hf O O O Hf Hf O O O O Hf O O O Hf O Hf O O O Hf Hf Hf O Hf O Hf O Hf Hf Hf Hf O O Hf Sc O O O Ce O O Ce O O Sc O Ce O Ce O Ce O O O O O Ce", "tags": "10000011001001100010110110111100101010111001000100110000111000100000101021221112222212211222121221111221111112211112122111212222222222111122111111111111111111111111111", "positions_angstrom": [[8.396, 9.441, 9.431], [5.124, 1.172, 6.024], [5.323, 3.706, 8.361], [8.865, 1.651, 5.726], [7.66, 2.62, 6.245], [10.136, 1.412, 6.696], [9.831, 6.055, 12.401], [3.923, 0.583, 9.983], [8.237, 4.099, 5.993], [4.528, 6.225, 8.367], [1.262, 0.058, 12.872], [8.641, 9.618, 7.853], [7.549, 8.554, 5.002], [5.935, 4.621, 14.306], [0.591, 3.962, 9.846], [0.167, 6.698, 8.388], [8.772, 8.165, 7.151], [3.753, 8.69, 8.828], [2.95, 10.035, 9.221], [9.89, 0.076, 7.575], [8.81, 2.89, 10.196], [5.072, 3.756, 13.195], [0.75, 8.021, 7.591], [6.928, 8.373, 19.218], [1.914, 9.347, 11.979], [2.434, 0.303, 7.887], [7.233, 8.76, 10.359], [7.887, 8.175, 11.681], [1.955, 4.312, 10.625], [3.264, 4.271, 9.699], [5.025, 7.752, 8.412], [9.002, 6.321, 5.183], [6.044, 1.957, 10.156], [10.246, 2.674, 7.725], [4.572, 9.99, 13.336], [6.013, 2.256, 8.558], [2.314, 7.332, 17.004], [3.163, 4.462, 6.964], [10.185, 2.719, 9.356], [2.143, 3.183, 11.782], [6.219, 9.946, 10.821], [3.552, 1.296, 5.643], [1.809, 5.321, 6.662], [5.035, 5.174, 15.52], [9.44, 5.14, 6.211], [1.423, 5.681, 8.215], [2.34, 0.419, 6.277], [0.43, 6.708, 11.451], [8.935, 7.883, 5.543], [7.305, 10.165, 7.129], [1.888, 9.628, 10.374], [6.012, 9.461, 13.79], [4.047, 4.688, 8.356], [1.264, 8.144, 6.042], [5.156, 1.198, 7.661], [0.493, 4.634, 5.941], [6.263, 7.849, 9.443], [5.263, 0.685, 10.833], [0.282, 1.425, 10.149], [9.471, 5.82, 7.689], [0.996, 1.225, 5.872], [10.416, 8.448, 5.138], [6.158, 7.18, 18.448], [2.024, 6.709, 5.796], [6.22, 2.295, 5.533], [6.49, 9.203, 6.081], [7.465, 2.416, 7.849], [5.609, 8.139, 6.936], [10.384, 7.034, 9.936], [2.268, 9.375, 5.755], [1.755, 5.763, 11.301], [5.518, 10.246, 5.346], [4.47, 4.87, 23.919], [8.536, 4.856, 19.383], [6.954, 10.119, 22.151], [8.429, 3.12, 23.538], [9.688, 6.425, 19.795], [3.25, 8.114, 19.735], [8.917, 7.217, 14.689], [1.705, 3.116, 22.152], [4.472, 8.368, 23.916], [6.952, 3.12, 22.156], [9.677, 3.128, 21.951], [4.473, 1.369, 23.916], [5.512, 2.91, 18.108], [5.84, 4.87, 22.446], [4.43, 10.121, 21.959], [0.132, 10.147, 18.344], [3.488, 9.112, 12.473], [1.705, 6.616, 22.155], [2.03, 1.364, 23.966], [9.724, 1.371, 23.904], [0.268, 1.341, 20.32], [0.591, 4.867, 22.438], [5.621, 1.427, 20.266], [7.284, 8.37, 23.967], [2.029, 4.864, 23.968], [5.732, 8.624, 20.34], [6.829, 5.692, 13.422], [7.559, 9.793, 18.666], [3.791, 4.282, 16.828], [0.594, 8.365, 22.435], [4.426, 6.622, 21.96], [2.67, 10.159, 18.276], [3.012, 1.376, 20.127], [9.937, 4.759, 15.537], [0.483, 3.128, 16.055], [10.459, 7.008, 18.045], [4.648, 6.554, 19.695], [0.595, 1.366, 22.434], [7.285, 1.368, 23.966], [1.128, 2.308, 14.17], [3.035, 2.641, 18.012], [0.408, 0.21, 14.856], [4.013, 10.069, 19.898], [2.03, 8.367, 23.966], [9.079, 10.263, 13.924], [6.954, 6.619, 22.156], [1.707, 10.117, 22.149], [8.796, 5.341, 13.99], [6.428, 1.026, 16.384], [0.708, 8.954, 15.521], [9.723, 4.872, 23.912], [9.601, 3.275, 19.803], [9.725, 8.368, 23.907], [8.43, 6.618, 23.539], [4.425, 3.125, 21.961], [9.677, 6.62, 21.95], [7.283, 4.869, 23.969], [3.175, 3.115, 23.545], [8.431, 10.118, 23.536], [5.842, 1.369, 22.444], [9.68, 10.12, 21.95], [3.177, 10.115, 23.542], [0.337, 8.406, 20.305], [6.676, 1.259, 18.445], [7.666, 1.682, 12.519], [4.341, 3.072, 19.759], [3.177, 6.615, 23.545], [5.843, 8.37, 22.444], [9.402, 10.059, 19.819], [0.196, 2.929, 18.09], [9.527, 1.701, 15.588], [1.463, 1.304, 18.647], [7.938, 8.571, 13.58], [6.787, 5.154, 10.284], [3.701, 5.144, 18.646], [3.713, 0.192, 14.526], [3.958, 0.805, 16.639], [9.287, 3.606, 12.876], [5.443, 4.802, 20.393], [7.543, 1.471, 14.611], [8.409, 1.595, 19.401], [0.421, 4.852, 20.34], [1.534, 8.424, 18.562], [4.801, 0.903, 12.39], [0.697, 6.831, 15.969], [1.53, 1.19, 16.437], [3.199, 2.503, 13.494], [8.31, 7.985, 19.979], [7.151, 3.867, 11.463], [4.029, 2.648, 15.509], [7.227, 3.721, 14.813], [5.126, -0.112, 18.275], [1.003, 8.037, 12.208], [2.023, 4.524, 16.004], [9.993, 1.846, 12.076]]}, "run_times": ["melt and quench of 2 cells with the learned potential PET-MAD, 64 runs (167 atoms): 2,553 to 7,236 s each on 4 vCPUs (AMD EPYC, Intel Xeon).", "r²SCAN relaxation, 128 runs (167 atoms): 514 to 8,829 s each on 16 vCPUs (AMD EPYC, Intel Xeon).", "HSE06 single point, 4 runs (167 atoms): 463 to 1,348 s each on 16 vCPUs (AMD EPYC, Intel Xeon)."]}